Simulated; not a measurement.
{"formula": "Bi2FeF11", "space_group": "Ibam", "property": "orbital make-up of the electronic states", "method": {"name": "r²SCAN+U (U = 2.5 eV on Fe), with Löwdin's projections of the states", "program": "our DFT code", "known_error": "In our tests on eleven compounds of Cr to Ni, VASP's U, which acts on other orbitals than our DFT code's, gave the d states 1 to 9 points more of the valence edge, in one made the lowest empty state another band's, and moved the d states' centre up by up to 0.4 eV and the anion's p down by up to 0.6 in the five where those were compared, while another choice of orbitals often changes a share by 10 to 60% of itself."}, "notes": ["Our DFT code projects the states on free atoms' orbitals, made orthogonal by Löwdin's method, and our own script averages over energy, so counts and shares are approximate.", "A shell's centre is the mean energy of the middle 80% of its filled states, over all its element's atoms, and its marks are the means around their 10% and 90% points. Its count includes its share of the bonds, so a formally empty shell has one too.", "What a shell has below the lowest energy that is counted, as in the 2s bands of N, O and F, is left out, so its count can be short.", "Energies are from the Fermi level, and states are counted down to −12 eV, or −17 for Bi 6s. A shell may have gaps between its marks, so its centre is a mean and needn't be a level. Weight in a distant band can pull a mark far out, and the centre too.", "The U lowers the filled states of the shell that it acts on and raises the empty ones, so these figures depend on its size.", "Densities of states are of both spins, and are converged to about 5%, except beside narrow peaks and in dips. Those at the Fermi level are averaged over about 0.1 eV, so beside a steep edge they take in its tail.", "The rest of the states lies in shells that aren't named, such as most elements' outer s, or in no orbital, as between the atoms. Most metals' empty p shells aren't projected on, so their neighbours' counts and shares take in part of that weight.", "These states are calculated without spin–orbit coupling, which would split Bi 6p.", "The remaining notes are on the crystal's structure and ground state.", "r²SCAN+U can choose the wrong magnetic order, or give one to a crystal that really has none."], "caution": "The crystal's structure or ground state is in some doubt; see the notes after the results.", "values": {"filled_shells": {"Bi 6s": {"electrons_per_atom": 1.4, "centre_eV": -8.06, "lower_mark_eV": -10.4, "upper_mark_eV": -0.6}, "Bi 6p": {"electrons_per_atom": 0.9, "centre_eV": -5.0, "lower_mark_eV": -6.7, "upper_mark_eV": -2.8}, "Fe 3d": {"electrons_per_atom": 5.5, "centre_eV": -6.7, "lower_mark_eV": -7.6, "upper_mark_eV": -3.0}, "F 2p": {"electrons_per_atom": 5.6, "centre_eV": -3.24, "lower_mark_eV": -5.7, "upper_mark_eV": -2.0}}, "states_at_the_fermi_level_per_eV_per_atom": 0.13, "mean_states_per_eV_per_atom_in_ranges_from_the_fermi_level": {"−1.5 to 0 eV": 0.094, "−0.3 to 0 eV": 0.1, "0 to 0.3 eV": 0.18, "0 to 1.5 eV": 0.095}, "shares_at_the_fermi_level_percent": {"F 2p": 57, "Bi 6s": 32, "Fe 3d": 5, "Bi 6p": 3, "the rest": 3}, "states_at_the_fermi_level_per_eV_per_atom_of_its_element": {"Bi 6s": 0.29, "Bi 6p": 0.025, "Fe 3d": 0.098, "F 2p": 0.095}}, "structure": {"cell": {"a": 8.187, "b": 9.949, "c": 10.316}, "sites": [["Bi", "8j", 0.1321, 0.3108, 0], ["Fe", "4a", 0, 0, 0.25], ["F", "4d", 0.5, 0, 0], ["F", "8j", 0.1376, 0.7135, 0], ["F", "16k", 0.0763, 0.1315, 0.1334], ["F", "16k", 0.2426, 0.4044, 0.1563]], "relaxed_in": "r²SCAN+U (U = 2.5 eV on Fe)", "starting_structure": "a calculated one from the Alexandria database"}, "ground_state": {"method": "r²SCAN+U", "program": "our DFT code", "energy_above_hull_meV_per_atom": 138, "magnetic_order": "antiferromagnetic", "kind_of_order_is_decided_in_this_method": false}, "notes_on_the_results": {"notes": ["Within 1.5 eV of the Fermi level the density of states, per eV and atom and averaged over about 0.1 eV, is highest (0.20) at −0.60 eV. It stays above half of that from −0.83 to −0.38 eV. Within 1.5 eV of the Fermi level it is lowest (0.000) at the upper end of that range.", "The remaining notes are on the crystal's structure and ground state.", "The magnetic order is undecided, since the lowest states are too close to rank with confidence.", "The electrons with a U may settle in several states, and this is the lowest that a search found in this cell.", "The ground state's Fermi level lies about 1.0 eV below a gap of about 1.1 eV, with 8 holes between them for every 56 atoms.", "The crystal comes out as a metal with its U, which suits insulators: a U favours moments, and an order of charges or orbitals that would open a gap can be missed."]}, "run_times": {"this_property": ["Our DFT code, r²SCAN+U single point with density of states (56 atoms, 75 k-points, 486-point k-mesh for the density of states, spin-polarised): 6.8 min on 16 vCPUs (AMD EPYC)."]}}